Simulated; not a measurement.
{"material": "amorphous Zr₀.₇Si₀.₃O₁.₇₁N₀.₁₉ on GaN", "family": "amorphous insulators on GaN and silicon carbide", "design": {"channel": "GaN", "host": "Zr", "guest": "Si", "share": 0.3, "nitrogen": 0.1}, "what": "one periodic stack of amorphous Zr₀.₇Si₀.₃O₁.₇₁N₀.₁₉ and GaN(0001), with two interfaces", "formula": "Ga120Zr26H18N128O71Si11", "method": "Quenched from the melt with the learned potential PET-MAD, and partly relaxed in r²SCAN with the channel's inner planes held. The barriers use this stack's line-up, HSE06 edges for the channel, and dielectric-dependent PBE0 edges for the vibrating glass. The channel is two mirrored halves, whose backs are capped with hydrogen and face each other across a gap.", "check_against_measurements": {"summary": "Barriers for holes were compared with 18 photoemission values from three groups, mostly of simple oxides on GaN. A change of insulator within one group's values was 0.63 eV off, against 1.03 eV for predicting no change, but among the metal oxides alone it was hardly better than predicting no change. Barriers for electrons failed the same check (1.6 eV off, no better than no change), and oxynitrides, the interface's own dipole and the other properties are unchecked.", "properties": {"barrier for holes": {"bar": "missed, with an error in a change of 0.63 eV, where 0.5 was allowed and predicting no change gives 1.03", "least_change_taken_as_resolved": "0.65 eV"}}, "failed": {"barrier for electrons": "an error in a change of 1.63 eV, against a bar of 0.50 and 1.60 for predicting no change"}}, "known_limit": "Against 12 measured cases on GaN and SiC, ten of this method's conduction edges were within about 0.8 eV, as often high as low. MgO's was about 3 eV too low, and that of an oxide of Al and Ti 1.5 eV too high. So a change in the barrier for electrons between insulators was no better than predicting none.", "caveats": ["By our own rule, a cell is partly crystallised if its cations' strongest Bragg peak is over half a perfect crystal's. Glassy ones have 0.15 to 0.4 of it, and some lie between.", "The hybrid's gaps of these glasses can miss those of real films by about 2 eV either way. Silica's is 9.9 eV against a measured 8.9 (Afanas'ev and Stesmans, 2000), and MgO's barriers on GaN are 2.3 eV for holes and 0.1 for electrons, against a measured 1.2 and 2.8 (Supardan and colleagues, 2019)."], "against_photoemission": "This very pair wasn't compared. In the check's ZrO₂ on GaN, the insulator's conduction edge over the channel's valence edge is 0.32 eV below one group's measured value, and the barrier for holes is 0.75 eV above one group's measured value. Nitrogen moves the valence edge, and this design may miss by another amount.", "quench_ps": 13.8, "partly_crystallised": false, "strongest_bragg_peak_of_the_cations": 0.257, "barriers_ev": {"electrons": 1.821, "holes": 0.71}, "r2scan_gap_at_one_k_point_ev": 2.265, "largest_force_left_ev_angstrom": 0.148, "structure_from_learned_potential": {"lattice_angstrom": [[9.567, 5.524, 0.0], [-9.567, 5.524, 0.0], [0.0, 0.0, 46.307]], "sites_fractional": [["Ga", 0.0033, 0.5039, 0.6049], ["Ga", 0.1707, 0.8332, 0.6042], ["Ga", 0.9996, 0.0073, 0.6043], ["Ga", 0.1642, 0.3363, 0.6085], ["Ga", 0.3398, 0.6679, 0.6057], ["Ga", 0.3301, 0.1713, 0.6074], ["Ga", 0.4981, 0.5028, 0.6067], ["Ga", 0.6666, 0.8355, 0.6054], ["Ga", 0.499, 0.004, 0.6055], ["Ga", 0.667, 0.3408, 0.6046], ["Ga", 0.834, 0.6681, 0.6052], ["Ga", 0.8302, 0.1692, 0.6036], ["N", 0.1725, 0.6693, 0.5913], ["N", 0.3318, 0.0035, 0.5922], ["N", 0.1658, 0.1727, 0.5919], ["N", 0.3305, 0.4989, 0.5917], ["N", 0.5019, 0.8385, 0.5919], ["N", 0.4991, 0.3371, 0.5921], ["N", 0.6684, 0.6698, 0.5921], ["N", 0.8293, 0.0013, 0.5907], ["N", 0.6635, 0.1716, 0.5914], ["N", 0.8363, 0.5036, 0.5915], ["N", 0.0037, 0.8366, 0.5927], ["N", 0.9982, 0.3352, 0.592], ["Ga", 0.1679, 0.6669, 0.5494], ["Ga", 0.3333, 0.0011, 0.5499], ["Ga", 0.1673, 0.1685, 0.5502], ["Ga", 0.3325, 0.4991, 0.5501], ["Ga", 0.5001, 0.8339, 0.5498], ["Ga", 0.4994, 0.3338, 0.5501], ["Ga", 0.6664, 0.6667, 0.5499], ["Ga", 0.8323, 0.9996, 0.5491], ["Ga", 0.666, 0.1673, 0.5495], ["Ga", 0.8339, 0.5003, 0.5495], ["Ga", 0.0006, 0.8337, 0.5499], ["Ga", 0.0008, 0.3337, 0.5499], ["N", 0.0, 0.5, 0.536], ["N", 0.1667, 0.8333, 0.536], ["N", 0.0, 0.0, 0.536], ["N", 0.1667, 0.3333, 0.536], ["N", 0.3333, 0.6667, 0.536], ["N", 0.3333, 0.1667, 0.536], ["N", 0.5, 0.5, 0.536], ["N", 0.6667, 0.8333, 0.536], ["N", 0.5, 0.0, 0.536], ["N", 0.6667, 0.3333, 0.536], ["N", 0.8333, 0.6667, 0.536], ["N", 0.8333, 0.1667, 0.536], ["Ga", 0.0, 0.5, 0.4937], ["Ga", 0.1667, 0.8333, 0.4937], ["Ga", 0.0, 0.0, 0.4937], ["Ga", 0.1667, 0.3333, 0.4937], ["Ga", 0.3333, 0.6667, 0.4937], ["Ga", 0.3333, 0.1667, 0.4937], ["Ga", 0.5, 0.5, 0.4937], ["Ga", 0.6667, 0.8333, 0.4937], ["Ga", 0.5, 0.0, 0.4937], ["Ga", 0.6667, 0.3333, 0.4937], ["Ga", 0.8333, 0.6667, 0.4937], ["Ga", 0.8333, 0.1667, 0.4937], ["N", 0.1667, 0.6667, 0.4799], ["N", 0.3333, 1.0, 0.4799], ["N", 0.1667, 0.1667, 0.4799], ["N", 0.3333, 0.5, 0.4799], ["N", 0.5, 0.8333, 0.4799], ["N", 0.5, 0.3333, 0.4799], ["N", 0.6667, 0.6667, 0.4799], ["N", 0.8333, 1.0, 0.4799], ["N", 0.6667, 0.1667, 0.4799], ["N", 0.8333, 0.5, 0.4799], ["N", 0.0, 0.8333, 0.4799], ["N", 1.0, 0.3333, 0.4799], ["Ga", 0.1667, 0.6667, 0.4376], ["Ga", 0.3333, 1.0, 0.4376], ["Ga", 0.1667, 0.1667, 0.4376], ["Ga", 0.3333, 0.5, 0.4376], ["Ga", 0.5, 0.8333, 0.4376], ["Ga", 0.5, 0.3333, 0.4376], ["Ga", 0.6667, 0.6667, 0.4376], ["Ga", 0.8333, 1.0, 0.4376], ["Ga", 0.6667, 0.1667, 0.4376], ["Ga", 0.8333, 0.5, 0.4376], ["Ga", 0.0, 0.8333, 0.4376], ["Ga", 1.0, 0.3333, 0.4376], ["N", 0.0, 0.5, 0.4238], ["N", 0.1667, 0.8333, 0.4238], ["N", 0.0, 0.0, 0.4238], ["N", 0.1667, 0.3333, 0.4238], ["N", 0.3333, 0.6667, 0.4238], ["N", 0.3333, 0.1667, 0.4238], ["N", 0.5, 0.5, 0.4238], ["N", 0.6667, 0.8333, 0.4238], ["N", 0.5, 0.0, 0.4238], ["N", 0.6667, 0.3333, 0.4238], ["N", 0.8333, 0.6667, 0.4238], ["N", 0.8333, 0.1667, 0.4238], ["Ga", 0.0, 0.5, 0.3816], ["Ga", 0.1667, 0.8333, 0.3816], ["Ga", 0.0, 0.0, 0.3816], ["Ga", 0.1667, 0.3333, 0.3816], ["Ga", 0.3333, 0.6667, 0.3816], ["Ga", 0.3333, 0.1667, 0.3816], ["Ga", 0.5, 0.5, 0.3816], ["Ga", 0.6667, 0.8333, 0.3816], ["Ga", 0.5, 0.0, 0.3816], ["Ga", 0.6667, 0.3333, 0.3816], ["Ga", 0.8333, 0.6667, 0.3816], ["Ga", 0.8333, 0.1667, 0.3816], ["N", 0.1667, 0.6667, 0.3677], ["N", 0.3333, 1.0, 0.3677], ["N", 0.1667, 0.1667, 0.3677], ["N", 0.3333, 0.5, 0.3677], ["N", 0.5, 0.8333, 0.3677], ["N", 0.5, 0.3333, 0.3677], ["N", 0.6667, 0.6667, 0.3677], ["N", 0.8333, 1.0, 0.3677], ["N", 0.6667, 0.1667, 0.3677], ["N", 0.8333, 0.5, 0.3677], ["N", 0.0, 0.8333, 0.3677], ["N", 1.0, 0.3333, 0.3677], ["H", 0.3333, 1.0, 0.3457], ["H", 0.1667, 0.1667, 0.3457], ["H", 0.3333, 0.5, 0.3457], ["H", 0.5, 0.8333, 0.3457], ["H", 0.6667, 0.6667, 0.3457], ["H", 0.6667, 0.1667, 0.3457], ["H", 0.8333, 0.5, 0.3457], ["H", 0.0, 0.8333, 0.3457], ["H", 1.0, 0.3333, 0.3457], ["Ga", 0.0077, 0.5034, 0.0028], ["Ga", 0.1636, 0.8315, 0.003], ["Ga", 0.9984, 0.9989, 0.9989], ["Ga", 0.1645, 0.3285, 0.9961], ["Ga", 0.3411, 0.6614, 0.0022], ["Ga", 0.3367, 0.1682, 0.0019], ["Ga", 0.5045, 0.4956, 0.0003], ["Ga", 0.6666, 0.8307, 0.0006], ["Ga", 0.4955, 0.9904, 0.0005], ["Ga", 0.6677, 0.3295, 0.002], ["Ga", 0.833, 0.6645, 0.0002], ["Ga", 0.8352, 0.1699, 0.998], ["N", 0.1755, 0.6693, 0.0144], ["N", 0.3325, 0.9979, 0.0143], ["N", 0.1662, 0.1654, 0.0132], ["N", 0.3326, 0.491, 0.0134], ["N", 0.5021, 0.8299, 0.0153], ["N", 0.5034, 0.3309, 0.0153], ["N", 0.6662, 0.6635, 0.0145], ["N", 0.8338, 0.0028, 0.013], ["N", 0.6643, 0.1592, 0.0131], ["N", 0.8365, 0.4988, 0.0142], ["N", 0.9976, 0.8328, 0.0149], ["N", 0.0029, 0.3335, 0.0135], ["Ga", 0.1683, 0.6672, 0.0568], ["Ga", 0.3337, 0.0001, 0.0565], ["Ga", 0.166, 0.1668, 0.0554], ["Ga", 0.3326, 0.4974, 0.0557], ["Ga", 0.5008, 0.8331, 0.0567], ["Ga", 0.5004, 0.3334, 0.0568], ["Ga", 0.6664, 0.6662, 0.0561], ["Ga", 0.8337, 0.0008, 0.0554], ["Ga", 0.6669, 0.1651, 0.0557], ["Ga", 0.8337, 0.5004, 0.0564], ["Ga", 0.999, 0.8338, 0.0564], ["Ga", 0.0008, 0.3324, 0.0557], ["N", 0.0, 0.5, 0.0699], ["N", 0.1667, 0.8333, 0.0699], ["N", 0.0, 0.0, 0.0699], ["N", 0.1667, 0.3333, 0.0699], ["N", 0.3333, 0.6667, 0.0699], ["N", 0.3333, 0.1667, 0.0699], ["N", 0.5, 0.5, 0.0699], ["N", 0.6667, 0.8333, 0.0699], ["N", 0.5, 0.0, 0.0699], ["N", 0.6667, 0.3333, 0.0699], ["N", 0.8333, 0.6667, 0.0699], ["N", 0.8333, 0.1667, 0.0699], ["Ga", 0.0, 0.5, 0.1122], ["Ga", 0.1667, 0.8333, 0.1122], ["Ga", 0.0, 0.0, 0.1122], ["Ga", 0.1667, 0.3333, 0.1122], ["Ga", 0.3333, 0.6667, 0.1122], ["Ga", 0.3333, 0.1667, 0.1122], ["Ga", 0.5, 0.5, 0.1122], ["Ga", 0.6667, 0.8333, 0.1122], ["Ga", 0.5, 0.0, 0.1122], ["Ga", 0.6667, 0.3333, 0.1122], ["Ga", 0.8333, 0.6667, 0.1122], ["Ga", 0.8333, 0.1667, 0.1122], ["N", 0.1667, 0.6667, 0.126], ["N", 0.3333, 1.0, 0.126], ["N", 0.1667, 0.1667, 0.126], ["N", 0.3333, 0.5, 0.126], ["N", 0.5, 0.8333, 0.126], ["N", 0.5, 0.3333, 0.126], ["N", 0.6667, 0.6667, 0.126], ["N", 0.8333, 1.0, 0.126], ["N", 0.6667, 0.1667, 0.126], ["N", 0.8333, 0.5, 0.126], ["N", 0.0, 0.8333, 0.126], ["N", 1.0, 0.3333, 0.126], ["Ga", 0.1667, 0.6667, 0.1683], ["Ga", 0.3333, 1.0, 0.1683], ["Ga", 0.1667, 0.1667, 0.1683], ["Ga", 0.3333, 0.5, 0.1683], ["Ga", 0.5, 0.8333, 0.1683], ["Ga", 0.5, 0.3333, 0.1683], ["Ga", 0.6667, 0.6667, 0.1683], ["Ga", 0.8333, 1.0, 0.1683], ["Ga", 0.6667, 0.1667, 0.1683], ["Ga", 0.8333, 0.5, 0.1683], ["Ga", 0.0, 0.8333, 0.1683], ["Ga", 1.0, 0.3333, 0.1683], ["N", 0.0, 0.5, 0.1821], ["N", 0.1667, 0.8333, 0.1821], ["N", 0.0, 0.0, 0.1821], ["N", 0.1667, 0.3333, 0.1821], ["N", 0.3333, 0.6667, 0.1821], ["N", 0.3333, 0.1667, 0.1821], ["N", 0.5, 0.5, 0.1821], ["N", 0.6667, 0.8333, 0.1821], ["N", 0.5, 0.0, 0.1821], ["N", 0.6667, 0.3333, 0.1821], ["N", 0.8333, 0.6667, 0.1821], ["N", 0.8333, 0.1667, 0.1821], ["Ga", 0.0, 0.5, 0.2243], ["Ga", 0.1667, 0.8333, 0.2243], ["Ga", 0.0, 0.0, 0.2243], ["Ga", 0.1667, 0.3333, 0.2243], ["Ga", 0.3333, 0.6667, 0.2243], ["Ga", 0.3333, 0.1667, 0.2243], ["Ga", 0.5, 0.5, 0.2243], ["Ga", 0.6667, 0.8333, 0.2243], ["Ga", 0.5, 0.0, 0.2243], ["Ga", 0.6667, 0.3333, 0.2243], ["Ga", 0.8333, 0.6667, 0.2243], ["Ga", 0.8333, 0.1667, 0.2243], ["N", 0.1667, 0.6667, 0.2382], ["N", 0.3333, 1.0, 0.2382], ["N", 0.1667, 0.1667, 0.2382], ["N", 0.3333, 0.5, 0.2382], ["N", 0.5, 0.8333, 0.2382], ["N", 0.5, 0.3333, 0.2382], ["N", 0.6667, 0.6667, 0.2382], ["N", 0.8333, 1.0, 0.2382], ["N", 0.6667, 0.1667, 0.2382], ["N", 0.8333, 0.5, 0.2382], ["N", 0.0, 0.8333, 0.2382], ["N", 1.0, 0.3333, 0.2382], ["H", 0.3333, 1.0, 0.2602], ["H", 0.1667, 0.1667, 0.2602], ["H", 0.3333, 0.5, 0.2602], ["H", 0.5, 0.8333, 0.2602], ["H", 0.6667, 0.6667, 0.2602], ["H", 0.6667, 0.1667, 0.2602], ["H", 0.8333, 0.5, 0.2602], ["H", 0.0, 0.8333, 0.2602], ["H", 1.0, 0.3333, 0.2602], ["O", 0.8602, 0.2188, 0.9586], ["Zr", 0.908, 0.2869, 0.8611], ["Zr", 0.1394, 0.3857, 0.688], ["Zr", 0.1786, 0.0185, 0.9401], ["Zr", 0.439, 0.3495, 0.6724], ["O", 0.9756, 0.6052, 0.9173], ["O", 0.6742, 0.3242, 0.9621], ["O", 0.165, 0.6069, 0.6908], ["O", 0.9597, 0.1925, 0.6967], ["O", 0.6456, 0.0162, 0.8016], ["O", 0.4775, 0.2469, 0.8306], ["O", 0.0817, 0.4351, 0.8459], ["O", 0.8571, 0.6683, 0.6451], ["O", 0.3493, 0.1627, 0.9619], ["O", 0.1601, 0.8913, 0.9077], ["Zr", 0.3979, 0.4804, 0.778], ["O", 0.3449, 0.8895, 0.7023], ["N", 0.826, 0.348, 0.6959], ["Zr", 0.9865, 0.1818, 0.929], ["O", 0.1486, 0.1295, 0.91], ["O", 0.7358, 0.7237, 0.7373], ["O", 0.7139, 0.4153, 0.9094], ["O", 0.2212, 0.7629, 0.8059], ["Zr", 0.8142, 0.8201, 0.9398], ["Zr", 0.9928, 0.8546, 0.6655], ["O", 0.816, 0.1957, 0.7471], ["O", 0.2942, 0.3581, 0.696], ["O", 0.815, 0.7415, 0.8976], ["O", 0.5358, 0.6747, 0.6952], ["Zr", 0.3386, 0.929, 0.8922], ["Si", 0.4992, 0.6707, 0.6603], ["O", 0.0447, 0.2294, 0.8817], ["O", 0.4902, 0.8393, 0.9123], ["Si", 0.7715, 0.0212, 0.8208], ["O", 0.8304, 0.6725, 0.961], ["N", 0.9624, 0.9955, 0.6436], ["Zr", 0.1562, 0.7709, 0.7157], ["N", 0.9942, 0.9973, 0.9574], ["Si", 0.4079, 0.7944, 0.944], ["O", 0.9584, 0.0485, 0.7545], ["Zr", 0.2442, 0.9135, 0.7813], ["O", 0.3804, 0.6556, 0.9617], ["Si", 0.1598, 0.5318, 0.758], ["O", 0.8302, 0.9882, 0.9113], ["O", 0.1275, 0.8185, 0.9625], ["Zr", 0.8194, 0.515, 0.6778], ["Zr", 0.6591, 0.3991, 0.822], ["O", 0.1845, 0.8115, 0.6482], ["Zr", 0.6591, 0.1906, 0.6685], ["O", 0.9563, 0.6919, 0.6984], ["Zr", 0.8497, 0.3943, 0.9373], ["O", 0.1374, 0.3483, 0.6471], ["O", 0.7916, 0.1464, 0.6429], ["Zr", 0.3456, 0.4586, 0.9365], ["O", 0.6973, 0.3114, 0.7886], ["O", 0.3305, 0.0044, 0.8551], ["O", 0.3409, 0.7547, 0.8668], ["O", 0.2245, 0.2966, 0.7796], ["Si", 0.4385, 0.714, 0.8867], ["O", 0.4322, 0.0245, 0.7644], ["O", 0.4499, 0.93, 0.9627], ["O", 0.7956, 0.3881, 0.8529], ["Zr", 0.8194, 0.0067, 0.6681], ["Zr", 0.0295, 0.2451, 0.7733], ["O", 0.1372, 0.6612, 0.7505], ["Si", 0.1166, 0.135, 0.8756], ["O", 0.0765, 0.4474, 0.7868], ["N", 0.494, 0.525, 0.6465], ["O", 0.6869, 0.3648, 0.6454], ["O", 0.8722, 0.891, 0.6941], ["Zr", 0.5195, 0.2997, 0.9311], ["O", 0.5895, 0.5137, 0.799], ["Zr", 0.9298, 0.8845, 0.7354], ["O", 0.2508, 0.1984, 0.855], ["Zr", 0.6026, 0.6633, 0.8283], ["O", 0.3447, 0.5689, 0.9021], ["O", 0.4994, 0.4612, 0.9611], ["O", 0.4938, 0.0282, 0.6454], ["O", 0.4954, 0.4965, 0.7403], ["Zr", 0.8458, 0.5811, 0.88], ["Si", 0.0943, 0.6849, 0.9417], ["O", 0.7695, 0.0684, 0.8553], ["O", 0.6643, 0.8231, 0.9611], ["O", 0.4422, 0.1065, 0.9129], ["Si", 0.3201, 0.1232, 0.8367], ["O", 0.4996, 0.199, 0.6904], ["Si", 0.8377, 0.2166, 0.7124], ["O", 0.6511, 0.5146, 0.6963], ["O", 0.3256, 0.5932, 0.7594], ["O", 0.1487, 0.9527, 0.6944], ["O", 0.4113, 0.3622, 0.9101], ["O", 0.9144, 0.1642, 0.8103], ["Zr", 0.8031, 0.8954, 0.8725], ["O", 0.412, 0.5975, 0.8153], ["O", 0.8984, 0.3043, 0.9057], ["O", 0.0372, 0.5434, 0.6441], ["Zr", 0.1718, 0.6351, 0.8387], ["O", 0.0959, 0.869, 0.7504], ["N", 0.1577, 0.3239, 0.9546], ["Zr", 0.3388, 0.023, 0.6728], ["O", 0.0267, 0.659, 0.8577], ["O", 0.0307, 0.5409, 0.9624], ["Si", 0.1922, 0.6612, 0.6571], ["O", 0.7065, 0.5729, 0.8498], ["O", 0.702, 0.0721, 0.698], ["Si", 0.6054, 0.6075, 0.7182], ["O", 0.004, 0.9845, 0.8633], ["N", 0.758, 0.864, 0.8249], ["O", 0.2507, 0.7365, 0.9287], ["N", 0.3477, 0.6748, 0.6475], ["O", 0.5761, 0.7334, 0.8707], ["N", 0.3254, 0.1772, 0.6475], ["Zr", 0.6352, 0.1324, 0.7714], ["O", 0.6389, 0.8216, 0.6473], ["O", 0.093, 0.3975, 0.7347], ["O", 0.2378, 0.0496, 0.8074]]}, "structure_after_r2scan": {"lattice_angstrom": [[9.567, 5.524, 0.0], [-9.567, 5.524, 0.0], [0.0, 0.0, 46.307]], "sites_fractional": [["Ga", 0.0021, 0.5041, 0.6049], ["Ga", 0.1695, 0.8332, 0.6042], ["Ga", 0.9978, 0.0075, 0.6048], ["Ga", 0.1627, 0.3372, 0.6089], ["Ga", 0.338, 0.6681, 0.6058], ["Ga", 0.3288, 0.1719, 0.6077], ["Ga", 0.4968, 0.5031, 0.6069], ["Ga", 0.6648, 0.8351, 0.6057], ["Ga", 0.4977, 0.004, 0.6051], ["Ga", 0.6667, 0.3418, 0.6043], ["Ga", 0.8331, 0.6685, 0.6053], ["Ga", 0.8292, 0.1686, 0.6037], ["N", 0.1714, 0.6695, 0.5913], ["N", 0.3306, 0.0037, 0.5922], ["N", 0.1641, 0.1734, 0.5922], ["N", 0.3293, 0.4994, 0.5919], ["N", 0.5008, 0.8383, 0.592], ["N", 0.4984, 0.3376, 0.5923], ["N", 0.6674, 0.6701, 0.5923], ["N", 0.8273, 0.0008, 0.5908], ["N", 0.663, 0.1721, 0.5914], ["N", 0.836, 0.5047, 0.5914], ["N", 0.0028, 0.8372, 0.5927], ["N", 0.9971, 0.3354, 0.5922], ["Ga", 0.1679, 0.667, 0.5494], ["Ga", 0.3331, 0.0012, 0.55], ["Ga", 0.167, 0.1687, 0.5504], ["Ga", 0.3322, 0.499, 0.5502], ["Ga", 0.5001, 0.8339, 0.5498], ["Ga", 0.4992, 0.3339, 0.5502], ["Ga", 0.6663, 0.6668, 0.55], ["Ga", 0.8321, 0.9995, 0.5493], ["Ga", 0.6661, 0.1674, 0.5495], ["Ga", 0.8339, 0.5005, 0.5494], ["Ga", 0.0005, 0.834, 0.55], ["Ga", 0.0008, 0.3337, 0.55], ["N", 0.0, 0.5, 0.536], ["N", 0.1667, 0.8333, 0.536], ["N", 0.0, 0.0, 0.536], ["N", 0.1667, 0.3333, 0.536], ["N", 0.3333, 0.6667, 0.536], ["N", 0.3333, 0.1667, 0.536], ["N", 0.5, 0.5, 0.536], ["N", 0.6667, 0.8333, 0.536], ["N", 0.5, 0.0, 0.536], ["N", 0.6667, 0.3333, 0.536], ["N", 0.8333, 0.6667, 0.536], ["N", 0.8333, 0.1667, 0.536], ["Ga", 0.0, 0.5, 0.4937], ["Ga", 0.1667, 0.8333, 0.4937], ["Ga", 0.0, 0.0, 0.4937], ["Ga", 0.1667, 0.3333, 0.4937], ["Ga", 0.3333, 0.6667, 0.4937], ["Ga", 0.3333, 0.1667, 0.4937], ["Ga", 0.5, 0.5, 0.4937], ["Ga", 0.6667, 0.8333, 0.4937], ["Ga", 0.5, 0.0, 0.4937], ["Ga", 0.6667, 0.3333, 0.4937], ["Ga", 0.8333, 0.6667, 0.4937], ["Ga", 0.8333, 0.1667, 0.4937], ["N", 0.1667, 0.6667, 0.4799], ["N", 0.3333, 1.0, 0.4799], ["N", 0.1667, 0.1667, 0.4799], ["N", 0.3333, 0.5, 0.4799], ["N", 0.5, 0.8333, 0.4799], ["N", 0.5, 0.3333, 0.4799], ["N", 0.6667, 0.6667, 0.4799], ["N", 0.8333, 1.0, 0.4799], ["N", 0.6667, 0.1667, 0.4799], ["N", 0.8333, 0.5, 0.4799], ["N", 0.0, 0.8333, 0.4799], ["N", 1.0, 0.3333, 0.4799], ["Ga", 0.1667, 0.6667, 0.4376], ["Ga", 0.3333, 1.0, 0.4376], ["Ga", 0.1667, 0.1667, 0.4376], ["Ga", 0.3333, 0.5, 0.4376], ["Ga", 0.5, 0.8333, 0.4376], ["Ga", 0.5, 0.3333, 0.4376], ["Ga", 0.6667, 0.6667, 0.4376], ["Ga", 0.8333, 1.0, 0.4376], ["Ga", 0.6667, 0.1667, 0.4376], ["Ga", 0.8333, 0.5, 0.4376], ["Ga", 0.0, 0.8333, 0.4376], ["Ga", 1.0, 0.3333, 0.4376], ["N", 0.0, 0.5, 0.4238], ["N", 0.1667, 0.8333, 0.4238], ["N", 0.0, 0.0, 0.4238], ["N", 0.1667, 0.3333, 0.4238], ["N", 0.3333, 0.6667, 0.4238], ["N", 0.3333, 0.1667, 0.4238], ["N", 0.5, 0.5, 0.4238], ["N", 0.6667, 0.8333, 0.4238], ["N", 0.5, 0.0, 0.4238], ["N", 0.6667, 0.3333, 0.4238], ["N", 0.8333, 0.6667, 0.4238], ["N", 0.8333, 0.1667, 0.4238], ["Ga", 0.0, 0.5, 0.3816], ["Ga", 0.1667, 0.8333, 0.3816], ["Ga", 0.0, 0.0, 0.3816], ["Ga", 0.1667, 0.3333, 0.3816], ["Ga", 0.3333, 0.6667, 0.3816], ["Ga", 0.3333, 0.1667, 0.3816], ["Ga", 0.5, 0.5, 0.3816], ["Ga", 0.6667, 0.8333, 0.3816], ["Ga", 0.5, 0.0, 0.3816], ["Ga", 0.6667, 0.3333, 0.3816], ["Ga", 0.8333, 0.6667, 0.3816], ["Ga", 0.8333, 0.1667, 0.3816], ["N", 0.1667, 0.6667, 0.3677], ["N", 0.3333, 1.0, 0.3677], ["N", 0.1667, 0.1667, 0.3677], ["N", 0.3333, 0.5, 0.3677], ["N", 0.5, 0.8333, 0.3677], ["N", 0.5, 0.3333, 0.3677], ["N", 0.6667, 0.6667, 0.3677], ["N", 0.8333, 1.0, 0.3677], ["N", 0.6667, 0.1667, 0.3677], ["N", 0.8333, 0.5, 0.3677], ["N", 0.0, 0.8333, 0.3677], ["N", 1.0, 0.3333, 0.3677], ["H", 0.3333, 1.0, 0.3457], ["H", 0.1667, 0.1667, 0.3457], ["H", 0.3333, 0.5, 0.3457], ["H", 0.5, 0.8333, 0.3457], ["H", 0.6667, 0.6667, 0.3457], ["H", 0.6667, 0.1667, 0.3457], ["H", 0.8333, 0.5, 0.3457], ["H", 0.0, 0.8333, 0.3457], ["H", 1.0, 0.3333, 0.3457], ["Ga", 0.0073, 0.5048, 0.0012], ["Ga", 0.1646, 0.8304, 0.0035], ["Ga", 0.9978, 0.9972, 0.9988], ["Ga", 0.1639, 0.3267, 0.996], ["Ga", 0.3407, 0.6606, 0.0017], ["Ga", 0.3362, 0.1669, 0.0025], ["Ga", 0.5048, 0.4945, 0.9997], ["Ga", 0.6677, 0.829, 0.0], ["Ga", 0.4945, 0.9881, 0.0002], ["Ga", 0.6655, 0.3272, 0.0017], ["Ga", 0.8355, 0.664, 0.9995], ["Ga", 0.835, 0.1687, 0.9986], ["N", 0.1753, 0.6674, 0.0144], ["N", 0.3336, 0.9973, 0.0147], ["N", 0.1657, 0.164, 0.0134], ["N", 0.3333, 0.4906, 0.0131], ["N", 0.503, 0.8281, 0.0149], ["N", 0.5029, 0.3304, 0.0153], ["N", 0.6681, 0.662, 0.0139], ["N", 0.8334, 0.0012, 0.0131], ["N", 0.6633, 0.1575, 0.0131], ["N", 0.835, 0.4967, 0.0138], ["N", 0.9977, 0.8317, 0.015], ["N", 0.0032, 0.3348, 0.0131], ["Ga", 0.168, 0.6665, 0.0566], ["Ga", 0.334, 0.0001, 0.0565], ["Ga", 0.1657, 0.1666, 0.0555], ["Ga", 0.3327, 0.4973, 0.0554], ["Ga", 0.5009, 0.8329, 0.0565], ["Ga", 0.5006, 0.3336, 0.0567], ["Ga", 0.6668, 0.666, 0.0557], ["Ga", 0.8335, 0.0004, 0.0553], ["Ga", 0.6665, 0.1649, 0.0556], ["Ga", 0.8335, 0.5003, 0.056], ["Ga", 0.9986, 0.8336, 0.0564], ["Ga", 0.0011, 0.3332, 0.0554], ["N", 0.0, 0.5, 0.0699], ["N", 0.1667, 0.8333, 0.0699], ["N", 0.0, 0.0, 0.0699], ["N", 0.1667, 0.3333, 0.0699], ["N", 0.3333, 0.6667, 0.0699], ["N", 0.3333, 0.1667, 0.0699], ["N", 0.5, 0.5, 0.0699], ["N", 0.6667, 0.8333, 0.0699], ["N", 0.5, 0.0, 0.0699], ["N", 0.6667, 0.3333, 0.0699], ["N", 0.8333, 0.6667, 0.0699], ["N", 0.8333, 0.1667, 0.0699], ["Ga", 0.0, 0.5, 0.1122], ["Ga", 0.1667, 0.8333, 0.1122], ["Ga", 0.0, 0.0, 0.1122], ["Ga", 0.1667, 0.3333, 0.1122], ["Ga", 0.3333, 0.6667, 0.1122], ["Ga", 0.3333, 0.1667, 0.1122], ["Ga", 0.5, 0.5, 0.1122], ["Ga", 0.6667, 0.8333, 0.1122], ["Ga", 0.5, 0.0, 0.1122], ["Ga", 0.6667, 0.3333, 0.1122], ["Ga", 0.8333, 0.6667, 0.1122], ["Ga", 0.8333, 0.1667, 0.1122], ["N", 0.1667, 0.6667, 0.126], ["N", 0.3333, 1.0, 0.126], ["N", 0.1667, 0.1667, 0.126], ["N", 0.3333, 0.5, 0.126], ["N", 0.5, 0.8333, 0.126], ["N", 0.5, 0.3333, 0.126], ["N", 0.6667, 0.6667, 0.126], ["N", 0.8333, 1.0, 0.126], ["N", 0.6667, 0.1667, 0.126], ["N", 0.8333, 0.5, 0.126], ["N", 0.0, 0.8333, 0.126], ["N", 1.0, 0.3333, 0.126], ["Ga", 0.1667, 0.6667, 0.1683], ["Ga", 0.3333, 1.0, 0.1683], ["Ga", 0.1667, 0.1667, 0.1683], ["Ga", 0.3333, 0.5, 0.1683], ["Ga", 0.5, 0.8333, 0.1683], ["Ga", 0.5, 0.3333, 0.1683], ["Ga", 0.6667, 0.6667, 0.1683], ["Ga", 0.8333, 1.0, 0.1683], ["Ga", 0.6667, 0.1667, 0.1683], ["Ga", 0.8333, 0.5, 0.1683], ["Ga", 0.0, 0.8333, 0.1683], ["Ga", 1.0, 0.3333, 0.1683], ["N", 0.0, 0.5, 0.1821], ["N", 0.1667, 0.8333, 0.1821], ["N", 0.0, 0.0, 0.1821], ["N", 0.1667, 0.3333, 0.1821], ["N", 0.3333, 0.6667, 0.1821], ["N", 0.3333, 0.1667, 0.1821], ["N", 0.5, 0.5, 0.1821], ["N", 0.6667, 0.8333, 0.1821], ["N", 0.5, 0.0, 0.1821], ["N", 0.6667, 0.3333, 0.1821], ["N", 0.8333, 0.6667, 0.1821], ["N", 0.8333, 0.1667, 0.1821], ["Ga", 0.0, 0.5, 0.2243], ["Ga", 0.1667, 0.8333, 0.2243], ["Ga", 0.0, 0.0, 0.2243], ["Ga", 0.1667, 0.3333, 0.2243], ["Ga", 0.3333, 0.6667, 0.2243], ["Ga", 0.3333, 0.1667, 0.2243], ["Ga", 0.5, 0.5, 0.2243], ["Ga", 0.6667, 0.8333, 0.2243], ["Ga", 0.5, 0.0, 0.2243], ["Ga", 0.6667, 0.3333, 0.2243], ["Ga", 0.8333, 0.6667, 0.2243], ["Ga", 0.8333, 0.1667, 0.2243], ["N", 0.1667, 0.6667, 0.2382], ["N", 0.3333, 1.0, 0.2382], ["N", 0.1667, 0.1667, 0.2382], ["N", 0.3333, 0.5, 0.2382], ["N", 0.5, 0.8333, 0.2382], ["N", 0.5, 0.3333, 0.2382], ["N", 0.6667, 0.6667, 0.2382], ["N", 0.8333, 1.0, 0.2382], ["N", 0.6667, 0.1667, 0.2382], ["N", 0.8333, 0.5, 0.2382], ["N", 0.0, 0.8333, 0.2382], ["N", 1.0, 0.3333, 0.2382], ["H", 0.3333, 1.0, 0.2602], ["H", 0.1667, 0.1667, 0.2602], ["H", 0.3333, 0.5, 0.2602], ["H", 0.5, 0.8333, 0.2602], ["H", 0.6667, 0.6667, 0.2602], ["H", 0.6667, 0.1667, 0.2602], ["H", 0.8333, 0.5, 0.2602], ["H", 0.0, 0.8333, 0.2602], ["H", 1.0, 0.3333, 0.2602], ["O", 0.8575, 0.2113, 0.9591], ["Zr", 0.8957, 0.2729, 0.8635], ["Zr", 0.1308, 0.3876, 0.6886], ["Zr", 0.1795, 0.014, 0.9407], ["Zr", 0.4293, 0.3482, 0.6731], ["O", 0.9588, 0.5828, 0.9153], ["O", 0.6623, 0.3133, 0.9618], ["O", 0.1591, 0.6083, 0.6909], ["O", 0.9544, 0.195, 0.698], ["O", 0.625, 0.0043, 0.8028], ["O", 0.4705, 0.2182, 0.8368], ["O", 0.0648, 0.4055, 0.845], ["O", 0.8555, 0.6704, 0.6452], ["O", 0.3468, 0.1608, 0.9626], ["O", 0.1059, 0.8364, 0.9133], ["Zr", 0.3841, 0.4711, 0.7781], ["O", 0.3417, 0.8856, 0.7007], ["N", 0.821, 0.3482, 0.6952], ["Zr", 0.9817, 0.1723, 0.9303], ["O", 0.1415, 0.1032, 0.9076], ["O", 0.727, 0.722, 0.7375], ["O", 0.6982, 0.3932, 0.9085], ["O", 0.2216, 0.7659, 0.8077], ["Zr", 0.818, 0.8149, 0.9385], ["Zr", 0.9915, 0.8557, 0.6656], ["O", 0.8067, 0.1977, 0.7472], ["O", 0.2854, 0.3589, 0.6967], ["O", 0.8117, 0.7309, 0.8958], ["O", 0.5288, 0.6709, 0.6956], ["Zr", 0.2849, 0.8867, 0.8909], ["Si", 0.4945, 0.669, 0.6607], ["O", 0.0409, 0.2239, 0.8841], ["O", 0.4748, 0.8311, 0.9116], ["Si", 0.7559, 0.0076, 0.8199], ["O", 0.8494, 0.6756, 0.9599], ["N", 0.9567, 0.9943, 0.644], ["Zr", 0.1548, 0.775, 0.7158], ["N", 0.993, 0.9973, 0.9572], ["Si", 0.3931, 0.7887, 0.9433], ["O", 0.9524, 0.0538, 0.7531], ["Zr", 0.2362, 0.9052, 0.7814], ["O", 0.3738, 0.6524, 0.961], ["Si", 0.1657, 0.5444, 0.7593], ["O", 0.8278, 0.9772, 0.9101], ["O", 0.1361, 0.825, 0.9639], ["Zr", 0.8139, 0.5164, 0.6781], ["Zr", 0.6395, 0.3804, 0.824], ["O", 0.1813, 0.8121, 0.6478], ["Zr", 0.6574, 0.1921, 0.6672], ["O", 0.9531, 0.6925, 0.6985], ["Zr", 0.8408, 0.3874, 0.9375], ["O", 0.1344, 0.3513, 0.6477], ["O", 0.7902, 0.1443, 0.6429], ["Zr", 0.3443, 0.4544, 0.9365], ["O", 0.6746, 0.2987, 0.7891], ["O", 0.2711, 0.9789, 0.8571], ["O", 0.325, 0.7387, 0.8659], ["O", 0.2093, 0.2918, 0.7782], ["Si", 0.4255, 0.7061, 0.8866], ["O", 0.4221, 0.013, 0.7629], ["O", 0.4457, 0.9247, 0.9625], ["O", 0.7848, 0.3759, 0.8528], ["Zr", 0.8145, 0.0045, 0.6689], ["Zr", 0.0159, 0.2431, 0.7721], ["O", 0.1497, 0.6789, 0.7521], ["Si", 0.1089, 0.1296, 0.8747], ["O", 0.093, 0.4721, 0.79], ["N", 0.4898, 0.5231, 0.6469], ["O", 0.6875, 0.3668, 0.6451], ["O", 0.8706, 0.8915, 0.6946], ["Zr", 0.5063, 0.2784, 0.9298], ["O", 0.5536, 0.4869, 0.802], ["Zr", 0.9214, 0.8834, 0.7363], ["O", 0.2391, 0.2013, 0.8527], ["Zr", 0.5806, 0.6485, 0.8302], ["O", 0.3376, 0.5582, 0.9014], ["O", 0.4999, 0.4607, 0.9605], ["O", 0.4918, 0.0291, 0.6448], ["O", 0.4892, 0.4907, 0.741], ["Zr", 0.8485, 0.5684, 0.8774], ["Si", 0.0761, 0.6958, 0.9388], ["O", 0.7669, 0.0604, 0.8542], ["O", 0.6696, 0.8126, 0.9607], ["O", 0.3827, 0.063, 0.9137], ["Si", 0.3034, 0.1128, 0.8374], ["O", 0.4966, 0.1995, 0.6896], ["Si", 0.8285, 0.2167, 0.7125], ["O", 0.645, 0.5128, 0.6968], ["O", 0.33, 0.5976, 0.7587], ["O", 0.149, 0.9534, 0.694], ["O", 0.3997, 0.3457, 0.9105], ["O", 0.8936, 0.1456, 0.8062], ["Zr", 0.7982, 0.8813, 0.8719], ["O", 0.385, 0.5858, 0.8172], ["O", 0.887, 0.2907, 0.907], ["O", 0.0347, 0.5448, 0.644], ["Zr", 0.1731, 0.6023, 0.8329], ["O", 0.0871, 0.8691, 0.75], ["N", 0.157, 0.3165, 0.9545], ["Zr", 0.3384, 0.0233, 0.6725], ["O", 0.0282, 0.635, 0.856], ["O", 0.0168, 0.5464, 0.9615], ["Si", 0.189, 0.6621, 0.6572], ["O", 0.7009, 0.5651, 0.8485], ["O", 0.6954, 0.0732, 0.6977], ["Si", 0.5971, 0.6034, 0.7188], ["O", 0.9952, 0.9844, 0.8601], ["N", 0.7362, 0.8466, 0.8239], ["O", 0.2357, 0.7263, 0.9284], ["N", 0.3447, 0.6753, 0.6478], ["O", 0.5652, 0.7259, 0.8712], ["N", 0.3196, 0.1776, 0.6477], ["Zr", 0.6216, 0.1211, 0.7719], ["O", 0.6356, 0.8197, 0.6477], ["O", 0.085, 0.4079, 0.7369], ["O", 0.2429, 0.0548, 0.8056]]}, "definitions": "The barrier for holes is the channel's valence edge less the insulator's, and that for electrons is the insulator's conduction edge less the channel's. By our own rule, the glass's valence edge passes over one filled level for every 20 anions, which in oxides usually puts it 0.2 to 0.7 eV under the highest, and with nitrogen can put it further. Its conduction edge passes over up to as many empty levels that are spread over fewer than ten atoms.", "run_times": ["r²SCAN and HSE06 on the channel's crystal (4 atoms): 11 s on 16 vCPUs (Intel Xeon).", "melt, quench and vibrations of the glass with PET-MAD, 6 runs (105 atoms): 953 to 1,936 s each on 4 vCPUs (AMD EPYC, Intel Xeon).", "r²SCAN relaxation of the glass in the DFT code, 6 runs (105 atoms): 197 to 907 s each on 16 vCPUs (AMD EPYC, Intel Xeon).", "levels of the glass in the DFT code, once with HSE06 and twice with dielectric-dependent PBE0, 6 runs (105 atoms): 199 to 550 s each on 16 vCPUs (AMD EPYC, Intel Xeon).", "melt and quench of the insulator on the channel with PET-MAD, 10 runs (284 atoms): 659 to 1,683 s each on 16 vCPUs (AMD EPYC, Intel Xeon).", "r²SCAN relaxation of the stack in the DFT code, 10 runs (374 atoms): 329 to 1,297 s each on 16 vCPUs (Intel Xeon)."]}